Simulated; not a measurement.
{"material": "amorphous GaInO₃ on SiGe₃", "family": "amorphous insulators on silicon, germanium and other cubic channels", "design": {"channel": "SiGe3", "host": "Ga", "guest": "In", "share": 0.5, "nitrogen": 0}, "what": "one cell of amorphous GaInO₃", "formula": "Ga24In24O72", "method": "Quenched from the melt with the learned potential PET-MAD, which also gave the vibrations, and relaxed with its cell in r²SCAN (our DFT code). The gap with vibrations is from one snapshot, so its difference from the gap at rest is noisy. A gap is at Γ. It passes over one filled level for every 20 anions, and up to as many empty ones that are spread over fewer than ten atoms. The optical permittivity is from r²SCAN in VASP.", "check_against_measurements": {"summary": "This method failed its check, against internal photoemission from one group on 12 channels and photoemission from seven groups on silicon. Between channels, a change in the insulator's conduction edge over the channel's valence edge was 0.68 eV off (root mean square), where 0.5 was allowed and predicting no change gives 0.70. A change of insulator was 0.69 eV off for electrons, against 0.64, and 0.87 for holes, against 0.92. Without silica, both were about twice as far off as predicting no change. Against internal photoemission, the conduction edges of insulators other than silica lay 0.5 eV too low on silicon, on average, and 0.5 eV too high on germanium. Barriers for holes were 0.7 eV too high on average, and Al₂O₃'s and HfO₂'s on silicon 0.9 to 2.3 eV too high. Nine of the alloy channels weren't compared, SiGe among them. The channel's gap, which the barrier for electrons subtracts, is unchecked, as are the density, the permittivity and the bonds.", "properties": {}}, "caveats": ["By our own rule, a cell is partly crystallised if its cations' strongest Bragg peak is over half a perfect crystal's. Glassy ones have 0.15 to 0.4 of it, and some lie between.", "The hybrid's gaps of these glasses can miss those of real films by about 2 eV either way. Silica's is 9.9 eV against a measured 8.9 (Afanas'ev and Stesmans, 2000)."], "quench_ps": 14.1, "partly_crystallised": false, "density_g_cm3": 5.864, "optical_permittivity_zz": 3.905, "gap_ev": {"r2scan": 1.794, "hse06": 2.827, "dielectric_dependent_pbe0": 3.612, "dielectric_dependent_pbe0_with_vibrations": 3.473}, "cations": {"Ga": {"anions_around": 4.5, "median_bond_angstrom": 1.892}, "In": {"anions_around": 5.625, "median_bond_angstrom": 2.162}}, "largest_force_left_ev_angstrom": 0.044, "structure_from_learned_potential": {"lattice_angstrom": [[11.742, 0.0, 0.0], [0.0, 11.742, 0.0], [0.0, 0.0, 11.742]], "sites_fractional": [["O", 0.8471, 0.0958, 0.8394], ["O", 0.3963, 0.6649, 0.0184], ["O", 0.8265, 0.4757, 0.351], ["O", 0.5255, 0.9164, 0.6718], ["Ga", 0.2479, 0.5348, 0.3737], ["O", 0.4079, 0.9858, 0.0848], ["Ga", 0.0702, 0.6712, 0.7676], ["O", 0.1934, 0.6837, 0.1585], ["Ga", 0.8327, 0.3214, 0.3856], ["O", 0.3067, 0.4785, 0.522], ["O", 0.6968, 0.3807, 0.0741], ["O", 0.2046, 0.6823, 0.404], ["In", 0.7206, 0.848, 0.0837], ["O", 0.4122, 0.7028, 0.5713], ["Ga", 0.0627, 0.8854, 0.0573], ["O", 0.1433, 0.0967, 0.5716], ["Ga", 0.9093, 0.4856, 0.6791], ["Ga", 0.7129, 0.1501, 0.894], ["Ga", 0.4401, 0.5501, 0.5682], ["Ga", 0.0517, 0.9847, 0.6306], ["In", 0.5526, 0.4808, 0.0844], ["O", 0.7046, 0.0233, 0.475], ["In", 0.3259, 0.2902, 0.5679], ["In", 0.4876, 0.9694, 0.2594], ["O", 0.2555, 0.4007, 0.2731], ["Ga", 0.7837, 0.0498, 0.6133], ["In", 0.5819, 0.1621, 0.483], ["O", 0.147, 0.3347, 0.5905], ["Ga", 0.7572, 0.3057, 0.6849], ["O", 0.9538, 0.9874, 0.0014], ["O", 0.5493, 0.8378, 0.3943], ["In", 0.2394, 0.8031, 0.2787], ["O", 0.0566, 0.2799, 0.1989], ["O", 0.6351, 0.1376, 0.0335], ["O", 0.6134, 0.0502, 0.8264], ["O", 0.0364, 0.5138, 0.7707], ["In", 0.57, 0.7809, 0.568], ["Ga", 0.9199, 0.3335, 0.1443], ["O", 0.7459, 0.7821, 0.4871], ["O", 0.2895, 0.8873, 0.4306], ["O", 0.5322, 0.3612, 0.2398], ["O", 0.0379, 0.8464, 0.5603], ["In", 0.8805, 0.7716, 0.6039], ["In", 0.0402, 0.6026, 0.1562], ["O", 0.9146, 0.6647, 0.2827], ["O", 0.1834, 0.9607, 0.9793], ["O", 0.3665, 0.0837, 0.8258], ["O", 0.926, 0.597, 0.5606], ["O", 0.5537, 0.1335, 0.2997], ["O", 0.6832, 0.9253, 0.2336], ["O", 0.4067, 0.1114, 0.5688], ["Ga", 0.7852, 0.3917, 0.9466], ["In", 0.2342, 0.7758, 0.5551], ["O", 0.1662, 0.6493, 0.6488], ["O", 0.9318, 0.0888, 0.6029], ["O", 0.69, 0.1768, 0.6327], ["O", 0.5515, 0.5528, 0.4523], ["O", 0.4969, 0.4788, 0.6938], ["O", 0.4685, 0.3077, 0.4575], ["In", 0.2623, 0.0547, 0.4513], ["In", 0.6433, 0.873, 0.8054], ["Ga", 0.5756, 0.4122, 0.388], ["In", 0.3013, 0.5444, 0.1184], ["O", 0.3359, 0.0605, 0.2874], ["In", 0.6551, 0.2343, 0.1818], ["O", 0.6862, 0.3082, 0.435], ["Ga", 0.7036, 0.8937, 0.3867], ["O", 0.995, 0.7426, 0.0426], ["O", 0.8103, 0.5238, 0.8653], ["O", 0.0794, 0.4998, 0.3632], ["O", 0.6571, 0.7183, 0.7142], ["O", 0.3637, 0.8394, 0.886], ["O", 0.7625, 0.6786, 0.0841], ["O", 0.8006, 0.9175, 0.6996], ["In", 0.2394, 0.2074, 0.8356], ["O", 0.1361, 0.9283, 0.1944], ["Ga", 0.1817, 0.3217, 0.1074], ["Ga", 0.9443, 0.5693, 0.407], ["Ga", 0.8994, 0.9418, 0.8469], ["In", 0.9949, 0.154, 0.9243], ["O", 0.3051, 0.5533, 0.8141], ["O", 0.629, 0.5753, 0.2245], ["O", 0.3942, 0.4233, 0.0148], ["Ga", 0.2067, 0.8988, 0.8374], ["In", 0.8656, 0.6769, 0.9386], ["O", 0.252, 0.2281, 0.413], ["Ga", 0.3123, 0.689, 0.8843], ["O", 0.3067, 0.2251, 0.1316], ["Ga", 0.792, 0.5776, 0.2135], ["O", 0.7114, 0.2984, 0.8385], ["O", 0.7886, 0.8475, 0.9173], ["O", 0.378, 0.575, 0.2795], ["Ga", 0.0271, 0.2249, 0.6152], ["In", 0.5123, 0.6778, 0.3135], ["O", 0.1524, 0.2068, 0.9915], ["Ga", 0.4219, 0.4526, 0.8484], ["O", 0.2626, 0.9149, 0.6862], ["O", 0.4219, 0.807, 0.2061], ["In", 0.195, 0.4774, 0.6853], ["O", 0.5713, 0.866, 0.9851], ["O", 0.7498, 0.4597, 0.6495], ["In", 0.3831, 0.2577, 0.2877], ["O", 0.8212, 0.2554, 0.2404], ["In", 0.4935, 0.0503, 0.9513], ["O", 0.562, 0.5088, 0.9056], ["O", 0.0477, 0.9444, 0.7849], ["O", 0.1473, 0.4694, 0.0672], ["Ga", 0.3973, 0.0026, 0.6887], ["O", 0.1635, 0.7442, 0.8697], ["In", 0.1084, 0.3229, 0.3684], ["Ga", 0.4256, 0.8213, 0.0399], ["O", 0.963, 0.2746, 0.4545], ["O", 0.9135, 0.3249, 0.6774], ["O", 0.8997, 0.4907, 0.1228], ["In", 0.2434, 0.0589, 0.1229], ["O", 0.9264, 0.7281, 0.7753], ["O", 0.0802, 0.1895, 0.7708], ["O", 0.8971, 0.2881, 0.9953], ["O", 0.3267, 0.3385, 0.7553], ["In", 0.6494, 0.55, 0.7616]]}, "structure_after_r2scan": {"lattice_angstrom": [[12.003, 0.138, 0.026], [0.138, 11.498, -0.224], [0.026, -0.224, 11.458]], "sites_fractional": [["O", 0.8379, 0.0895, 0.8607], ["O", 0.3042, 0.7125, 0.9958], ["O", 0.8142, 0.4754, 0.367], ["O", 0.5409, 0.9338, 0.6765], ["Ga", 0.2357, 0.549, 0.3619], ["O", 0.4164, 0.9853, 0.0729], ["Ga", 0.0485, 0.7068, 0.6811], ["O", 0.1968, 0.6443, 0.2255], ["Ga", 0.8394, 0.3179, 0.3942], ["O", 0.3074, 0.4763, 0.5165], ["O", 0.7278, 0.423, 0.0981], ["O", 0.3312, 0.6745, 0.3961], ["In", 0.7029, 0.7853, 0.1039], ["O", 0.4163, 0.7011, 0.6235], ["Ga", 0.086, 0.8667, 0.0286], ["O", 0.1073, 0.093, 0.5482], ["Ga", 0.9027, 0.4856, 0.7018], ["Ga", 0.7054, 0.1492, 0.9123], ["Ga", 0.4345, 0.5472, 0.5685], ["Ga", 0.0122, 0.9812, 0.5999], ["In", 0.5713, 0.4967, 0.0942], ["O", 0.693, 0.0198, 0.4771], ["In", 0.3314, 0.291, 0.566], ["In", 0.4836, 0.9636, 0.2504], ["O", 0.2666, 0.4029, 0.2769], ["Ga", 0.7628, 0.0465, 0.6231], ["In", 0.5735, 0.158, 0.494], ["O", 0.1444, 0.3333, 0.5824], ["Ga", 0.7618, 0.299, 0.7026], ["O", 0.972, 0.9648, 0.9846], ["O", 0.5231, 0.8423, 0.4011], ["In", 0.2507, 0.8158, 0.2767], ["O", 0.0816, 0.2623, 0.2223], ["O", 0.6224, 0.1921, 0.0503], ["O", 0.5962, 0.0446, 0.8793], ["O", 0.037, 0.551, 0.7547], ["In", 0.5605, 0.7819, 0.5747], ["Ga", 0.9486, 0.3062, 0.1558], ["O", 0.7185, 0.7701, 0.4823], ["O", 0.2, 0.8768, 0.4439], ["O", 0.5555, 0.3747, 0.2522], ["O", 0.9852, 0.8267, 0.5735], ["In", 0.8228, 0.7625, 0.624], ["In", 0.0413, 0.5976, 0.167], ["O", 0.9158, 0.6585, 0.294], ["O", 0.2014, 0.9441, 0.9484], ["O", 0.3721, 0.1239, 0.8373], ["O", 0.9084, 0.5995, 0.5781], ["O", 0.5371, 0.1345, 0.3025], ["O", 0.666, 0.9144, 0.2311], ["O", 0.4128, 0.1153, 0.5728], ["Ga", 0.8105, 0.391, 0.9636], ["In", 0.266, 0.7708, 0.5635], ["O", 0.1503, 0.6415, 0.5726], ["O", 0.9027, 0.097, 0.6008], ["O", 0.6745, 0.1799, 0.652], ["O", 0.5449, 0.5614, 0.4524], ["O", 0.5023, 0.4714, 0.6891], ["O", 0.4803, 0.3179, 0.4674], ["In", 0.2591, 0.0438, 0.4692], ["In", 0.6143, 0.8634, 0.8374], ["Ga", 0.5942, 0.4149, 0.4093], ["In", 0.2902, 0.5505, 0.0663], ["O", 0.3172, 0.0044, 0.2935], ["In", 0.6684, 0.2333, 0.2172], ["O", 0.6925, 0.2886, 0.4264], ["Ga", 0.6778, 0.8857, 0.3865], ["O", 0.0441, 0.7132, 0.0237], ["O", 0.827, 0.5176, 0.8626], ["O", 0.082, 0.5038, 0.3813], ["O", 0.6617, 0.7116, 0.7173], ["O", 0.4131, 0.8408, 0.8517], ["O", 0.8188, 0.6544, 0.086], ["O", 0.7748, 0.9204, 0.7145], ["In", 0.2443, 0.2559, 0.8657], ["O", 0.1453, 0.9141, 0.1694], ["Ga", 0.2002, 0.3167, 0.1308], ["Ga", 0.9391, 0.5692, 0.4206], ["Ga", 0.8794, 0.9264, 0.8517], ["In", 0.0051, 0.1348, 0.9104], ["O", 0.304, 0.5706, 0.7917], ["O", 0.6474, 0.6301, 0.217], ["O", 0.3495, 0.3864, 0.9587], ["Ga", 0.1806, 0.9392, 0.7908], ["In", 0.8971, 0.6759, 0.9314], ["O", 0.2698, 0.2162, 0.4084], ["Ga", 0.311, 0.724, 0.8335], ["O", 0.3376, 0.214, 0.1326], ["Ga", 0.8016, 0.5545, 0.2144], ["O", 0.7186, 0.3028, 0.8609], ["O", 0.7755, 0.8362, 0.9361], ["O", 0.4274, 0.5526, 0.171], ["Ga", 0.0276, 0.2271, 0.624], ["In", 0.4893, 0.6709, 0.3029], ["O", 0.1593, 0.1885, 0.0136], ["Ga", 0.4117, 0.455, 0.8267], ["O", 0.2805, 0.9552, 0.666], ["O", 0.4151, 0.7997, 0.192], ["In", 0.1869, 0.4914, 0.6705], ["O", 0.5682, 0.7805, 0.9964], ["O", 0.7459, 0.4505, 0.6546], ["In", 0.4016, 0.2773, 0.294], ["O", 0.8383, 0.2402, 0.2462], ["In", 0.4705, 0.1282, 0.9861], ["O", 0.5405, 0.5119, 0.9143], ["O", 0.0332, 0.9799, 0.7641], ["O", 0.1485, 0.4546, 0.0698], ["Ga", 0.4153, 0.0219, 0.7116], ["O", 0.1808, 0.7771, 0.7578], ["In", 0.1195, 0.3219, 0.3947], ["Ga", 0.4199, 0.8207, 0.0212], ["O", 0.9644, 0.2878, 0.4695], ["O", 0.9152, 0.3224, 0.7039], ["O", 0.9292, 0.4642, 0.1524], ["In", 0.2454, 0.0498, 0.1144], ["O", 0.9298, 0.7625, 0.7824], ["O", 0.0986, 0.2086, 0.7799], ["O", 0.9162, 0.2767, 0.0013], ["O", 0.314, 0.3523, 0.7343], ["In", 0.6445, 0.5424, 0.7745]]}, "run_times": ["r²SCAN and HSE06 on the channel's crystal in our DFT code (8 atoms): 227 s on 16 vCPUs (AMD EPYC).", "melt, quench and vibrations of the glass with PET-MAD, 6 runs (120 atoms): 2,327 to 3,367 s each on 4 vCPUs (AMD EPYC).", "r²SCAN relaxation of the glass in our DFT code, 6 runs (120 atoms): 232 to 1,152 s each on 16 vCPUs (Intel Xeon).", "levels of the glass in our DFT code, once with HSE06 and twice with dielectric-dependent PBE0, 6 runs (120 atoms): 432 to 742 s each on 16 vCPUs (AMD EPYC, Intel Xeon).", "melt and quench of the insulator on the channel with PET-MAD, 10 runs (249 atoms): 565 to 1,381 s each on 16 vCPUs (AMD EPYC, Intel Xeon).", "r²SCAN relaxation of the stack in our DFT code, 10 runs (249 atoms): 275 to 1,226 s each on 16 vCPUs (AMD EPYC, Intel Xeon)."]}